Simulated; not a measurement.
{"material": "amorphous Y₀.₆Ga₀.₄O₁.₅ on monolayer MoTe₂", "family": "amorphous insulators on monolayer channels", "design": {"channel": "MoTe2", "host": "Y", "guest": "Ga", "share": 0.4, "nitrogen": 0}, "what": "one cell of amorphous Y₀.₆Ga₀.₄O₁.₅", "formula": "Ga17Y25O63", "method": "Quenched from the melt with the learned potential PET-MAD, which also gave the vibrations, and relaxed with its cell in r²SCAN (our DFT code). The gap with vibrations is from one snapshot, so its difference from the gap at rest is noisy. A gap is at Γ. It passes over one filled level for every 20 anions, and up to as many empty ones that are spread over fewer than ten atoms. The optical permittivity is from r²SCAN in VASP.", "check_against_measurements": {"summary": "This method failed its check, against 20 barriers for holes by photoemission on MoS₂ and WS₂ of one or more layers. A change of insulator was 1.31 eV off (root mean square), where 0.5 was allowed and predicting no change gives 1.28. The values were 1.0 eV off, and the worst, one each of TiO₂ and ZnO, 2.5 eV. Three changes of channel on silica were 0.95 eV off, against 0.57. Six conduction edges by internal photoemission were from 0.4 eV too low to 1.4 eV too high. These figures are from before hydrogen was tethered to the anions in the melt. The channel's gap, which the barrier for electrons subtracts, is unchecked, as are the density, the permittivity and the bonds.", "properties": {}}, "caveats": ["By our own rule, a cell is partly crystallised if its cations' strongest Bragg peak is over half a perfect crystal's. Glassy ones have 0.15 to 0.4 of it, and some lie between.", "The hybrid's gaps of these glasses can miss those of real films by about 2 eV either way. Silica's is 9.9 eV against a measured 8.9 (Afanas'ev and Stesmans, 2000)."], "quench_ps": 14.1, "partly_crystallised": false, "density_g_cm3": 5.043, "optical_permittivity_zz": 3.636, "gap_ev": {"r2scan": 3.699, "hse06": 4.769, "dielectric_dependent_pbe0": 5.744, "dielectric_dependent_pbe0_with_vibrations": 5.549}, "cations": {"Ga": {"anions_around": 4.176, "median_bond_angstrom": 1.86}, "Y": {"anions_around": 6.56, "median_bond_angstrom": 2.322}}, "largest_force_left_ev_angstrom": 0.058, "structure_from_learned_potential": {"lattice_angstrom": [[11.336, 0.0, 0.0], [0.0, 11.336, 0.0], [0.0, 0.0, 11.336]], "sites_fractional": [["O", 0.1251, 0.2119, 0.4745], ["Ga", 0.9351, 0.1105, 0.8429], ["Y", 0.9586, 0.5342, 0.1217], ["Y", 0.1103, 0.8049, 0.1553], ["Ga", 0.8325, 0.2597, 0.0245], ["O", 0.9102, 0.6711, 0.9544], ["O", 0.9769, 0.1879, 0.9902], ["Ga", 0.8172, 0.0496, 0.4879], ["O", 0.2125, 0.9615, 0.0939], ["O", 0.323, 0.6203, 0.9252], ["Y", 0.1294, 0.0282, 0.3607], ["O", 0.1832, 0.9772, 0.561], ["O", 0.7732, 0.8187, 0.5442], ["Ga", 0.8655, 0.7124, 0.6263], ["O", 0.8168, 0.1898, 0.1692], ["O", 0.4489, 0.3565, 0.9211], ["O", 0.5679, 0.2269, 0.3909], ["O", 0.2082, 0.2093, 0.9716], ["O", 0.028, 0.3576, 0.6877], ["Y", 0.4776, 0.6891, 0.8314], ["O", 0.684, 0.4121, 0.8037], ["O", 0.7519, 0.9767, 0.3509], ["Ga", 0.3488, 0.2686, 0.0235], ["O", 0.0866, 0.5361, 0.8325], ["O", 0.5795, 0.0459, 0.8076], ["O", 0.0817, 0.389, 0.14], ["O", 0.9264, 0.6533, 0.4804], ["Y", 0.8961, 0.4455, 0.814], ["O", 0.8537, 0.1953, 0.4318], ["O", 0.7502, 0.0685, 0.6329], ["O", 0.3605, 0.3556, 0.4411], ["Y", 0.5542, 0.0217, 0.3587], ["Y", 0.9628, 0.3271, 0.5128], ["Y", 0.6245, 0.4358, 0.9939], ["O", 0.3167, 0.7581, 0.1799], ["O", 0.9626, 0.9685, 0.4851], ["O", 0.4469, 0.5315, 0.7064], ["O", 0.748, 0.8191, 0.0907], ["Y", 0.1622, 0.0109, 0.9231], ["O", 0.8301, 0.5735, 0.694], ["Ga", 0.099, 0.2384, 0.0898], ["Y", 0.6583, 0.9009, 0.6902], ["O", 0.4596, 0.8608, 0.9687], ["O", 0.9792, 0.6763, 0.2554], ["O", 0.5438, 0.5368, 0.4464], ["O", 0.7821, 0.4317, 0.4819], ["Y", 0.4817, 0.4104, 0.2895], ["Ga", 0.0408, 0.942, 0.6254], ["O", 0.8342, 0.4206, 0.0028], ["Y", 0.3675, 0.9273, 0.5834], ["Y", 0.2088, 0.1697, 0.6446], ["Ga", 0.1519, 0.4614, 0.7046], ["O", 0.3464, 0.977, 0.339], ["O", 0.7277, 0.6855, 0.3339], ["Y", 0.8115, 0.9963, 0.1526], ["Y", 0.5897, 0.7389, 0.4674], ["O", 0.2733, 0.5402, 0.3245], ["Ga", 0.7584, 0.7323, 0.9521], ["O", 0.0372, 0.442, 0.3848], ["O", 0.8524, 0.2378, 0.8015], ["Y", 0.1881, 0.3407, 0.3184], ["Y", 0.7468, 0.2983, 0.3125], ["O", 0.3024, 0.032, 0.7934], ["O", 0.9888, 0.8049, 0.6947], ["O", 0.5298, 0.3108, 0.6518], ["Y", 0.1072, 0.6209, 0.408], ["Ga", 0.1641, 0.6517, 0.9141], ["O", 0.9408, 0.9699, 0.9288], ["O", 0.0537, 0.067, 0.7385], ["Ga", 0.444, 0.9739, 0.8513], ["O", 0.181, 0.561, 0.582], ["O", 0.4321, 0.1303, 0.0428], ["Y", 0.3639, 0.5459, 0.5205], ["Ga", 0.9543, 0.8142, 0.8615], ["Y", 0.6501, 0.5031, 0.6332], ["Ga", 0.4612, 0.2498, 0.5148], ["Ga", 0.8258, 0.5556, 0.3809], ["Ga", 0.5838, 0.1705, 0.0871], ["O", 0.3809, 0.1218, 0.5632], ["O", 0.6, 0.3171, 0.1631], ["O", 0.1302, 0.6265, 0.0737], ["Y", 0.6673, 0.2069, 0.7613], ["Ga", 0.3312, 0.8073, 0.3369], ["O", 0.7852, 0.8169, 0.8168], ["O", 0.3357, 0.3598, 0.1605], ["Y", 0.3102, 0.568, 0.1243], ["O", 0.6043, 0.0332, 0.1677], ["O", 0.6275, 0.6365, 0.9616], ["O", 0.1388, 0.1707, 0.2315], ["O", 0.9757, 0.935, 0.2329], ["Ga", 0.4215, 0.3828, 0.7632], ["O", 0.6816, 0.2193, 0.9656], ["O", 0.2721, 0.347, 0.7135], ["O", 0.1603, 0.8132, 0.3522], ["O", 0.1165, 0.8092, 0.9082], ["Y", 0.8818, 0.8167, 0.3662], ["O", 0.5176, 0.8259, 0.2872], ["O", 0.6074, 0.6911, 0.658], ["Y", 0.3994, 0.9425, 0.1285], ["Y", 0.613, 0.7082, 0.1736], ["O", 0.5523, 0.9255, 0.5212], ["O", 0.8108, 0.4712, 0.2431], ["O", 0.4554, 0.8523, 0.7349], ["O", 0.377, 0.7441, 0.4823], ["O", 0.5088, 0.546, 0.1517]]}, "structure_after_r2scan": {"lattice_angstrom": [[11.577, -0.086, 0.042], [-0.086, 11.222, -0.112], [0.042, -0.112, 11.194]], "sites_fractional": [["O", 0.1227, 0.2134, 0.4788], ["Ga", 0.9399, 0.104, 0.8491], ["Y", 0.9637, 0.5283, 0.1237], ["Y", 0.1131, 0.8041, 0.1569], ["Ga", 0.8325, 0.2576, 0.005], ["O", 0.9065, 0.6625, 0.941], ["O", 0.9847, 0.185, 0.9944], ["Ga", 0.8198, 0.0468, 0.4871], ["O", 0.2164, 0.961, 0.097], ["O", 0.3223, 0.622, 0.9252], ["Y", 0.1277, 0.0286, 0.3608], ["O", 0.184, 0.9766, 0.5611], ["O", 0.7709, 0.8244, 0.5407], ["Ga", 0.857, 0.7204, 0.6277], ["O", 0.8093, 0.189, 0.1528], ["O", 0.4475, 0.3593, 0.9216], ["O", 0.5668, 0.2252, 0.3926], ["O", 0.2137, 0.2093, 0.973], ["O", 0.018, 0.3623, 0.6896], ["Y", 0.4775, 0.6903, 0.8343], ["O", 0.6892, 0.4123, 0.8012], ["O", 0.7539, 0.9752, 0.3471], ["Ga", 0.3531, 0.2665, 0.0252], ["O", 0.0859, 0.539, 0.8343], ["O", 0.5762, 0.0482, 0.8071], ["O", 0.0938, 0.3939, 0.1424], ["O", 0.9207, 0.6554, 0.4789], ["Y", 0.8943, 0.4642, 0.8161], ["O", 0.8542, 0.1923, 0.4247], ["O", 0.7527, 0.0721, 0.6332], ["O", 0.361, 0.356, 0.4421], ["Y", 0.5607, 0.0191, 0.3573], ["Y", 0.9603, 0.3269, 0.5105], ["Y", 0.6248, 0.4326, 0.993], ["O", 0.3173, 0.7566, 0.1811], ["O", 0.9636, 0.9686, 0.4849], ["O", 0.4466, 0.5322, 0.7064], ["O", 0.7546, 0.8148, 0.0872], ["Y", 0.165, 0.0126, 0.927], ["O", 0.8229, 0.5782, 0.6902], ["Ga", 0.1034, 0.2407, 0.0911], ["Y", 0.6554, 0.9024, 0.69], ["O", 0.4646, 0.8603, 0.9712], ["O", 0.9822, 0.6775, 0.2538], ["O", 0.5403, 0.5376, 0.4468], ["O", 0.7764, 0.428, 0.4825], ["Y", 0.4836, 0.411, 0.2898], ["Ga", 0.0429, 0.9407, 0.6237], ["O", 0.8356, 0.4222, 0.0029], ["Y", 0.3676, 0.9304, 0.5857], ["Y", 0.2066, 0.1699, 0.6459], ["Ga", 0.1472, 0.4606, 0.7049], ["O", 0.3525, 0.9762, 0.3413], ["O", 0.7247, 0.681, 0.3291], ["Y", 0.8193, 0.9949, 0.1457], ["Y", 0.5873, 0.7388, 0.4638], ["O", 0.269, 0.5442, 0.3288], ["Ga", 0.7596, 0.729, 0.9434], ["O", 0.0404, 0.4419, 0.3882], ["O", 0.8485, 0.2288, 0.8249], ["Y", 0.1916, 0.3428, 0.324], ["Y", 0.7462, 0.2935, 0.3074], ["O", 0.3034, 0.0265, 0.7972], ["O", 0.9898, 0.8031, 0.6915], ["O", 0.5265, 0.3111, 0.6548], ["Y", 0.1034, 0.6242, 0.4132], ["Ga", 0.168, 0.6539, 0.9148], ["O", 0.938, 0.9634, 0.9349], ["O", 0.0556, 0.065, 0.7425], ["Ga", 0.4437, 0.9739, 0.8543], ["O", 0.1816, 0.5625, 0.5845], ["O", 0.4342, 0.1286, 0.0454], ["Y", 0.3613, 0.5485, 0.5214], ["Ga", 0.9568, 0.8099, 0.8603], ["Y", 0.6472, 0.503, 0.6323], ["Ga", 0.4591, 0.25, 0.5149], ["Ga", 0.8198, 0.554, 0.3835], ["Ga", 0.5864, 0.1679, 0.0859], ["O", 0.3745, 0.1258, 0.5675], ["O", 0.6002, 0.3177, 0.166], ["O", 0.1318, 0.6259, 0.0742], ["Y", 0.667, 0.2082, 0.7595], ["Ga", 0.3275, 0.8069, 0.3394], ["O", 0.7886, 0.8148, 0.8074], ["O", 0.3378, 0.3583, 0.1651], ["Y", 0.3079, 0.5639, 0.1254], ["O", 0.608, 0.031, 0.1643], ["O", 0.6283, 0.6359, 0.9574], ["O", 0.1401, 0.1724, 0.2334], ["O", 0.9783, 0.9355, 0.2318], ["Ga", 0.4159, 0.3838, 0.7633], ["O", 0.6711, 0.2286, 0.9619], ["O", 0.2671, 0.3496, 0.7156], ["O", 0.1614, 0.8153, 0.3544], ["O", 0.1147, 0.8097, 0.91], ["Y", 0.8784, 0.8144, 0.3601], ["O", 0.5213, 0.8259, 0.2858], ["O", 0.6074, 0.6941, 0.6557], ["Y", 0.3985, 0.9426, 0.1328], ["Y", 0.6117, 0.7107, 0.1666], ["O", 0.5514, 0.9286, 0.5237], ["O", 0.8202, 0.4641, 0.2457], ["O", 0.4543, 0.8506, 0.7348], ["O", 0.3769, 0.7456, 0.4827], ["O", 0.5064, 0.5471, 0.1495]]}, "run_times": ["r²SCAN and HSE06 on the channel in our DFT code, 2 runs (3 to 12 atoms): 17 to 235 s each on 16 vCPUs (AMD EPYC, Intel Xeon).", "melt, quench and vibrations of the glass with PET-MAD, 6 runs (105 atoms): 2,072 to 2,583 s each on 4 vCPUs (AMD EPYC).", "r²SCAN relaxation of the glass in our DFT code, 6 runs (105 atoms): 153 to 570 s each on 16 vCPUs (AMD EPYC, Intel Xeon).", "levels of the glass in our DFT code, once with HSE06 and twice with dielectric-dependent PBE0, 6 runs (105 atoms): 259 to 563 s each on 16 vCPUs (AMD EPYC, Intel Xeon).", "melt and quench of the film with PET-MAD, 16 runs (157 atoms): 2,466 to 3,402 s each on 4 vCPUs (AMD EPYC).", "relaxation of the sheet on the film with PET-MAD and D3, 16 runs (193 atoms): 459 to 888 s each on 4 vCPUs (AMD EPYC, Intel Xeon).", "r²SCAN+rVV10 relaxation of the stack in our DFT code, 15 runs (193 atoms): 101 to 223 s each on 16 vCPUs (AMD EPYC, Intel Xeon).", "r²SCAN+rVV10 relaxation of the stack in our DFT code, with no result as it stopped with an error, 2 runs: 400 to 484 s each on 16 vCPUs (AMD EPYC)."]}